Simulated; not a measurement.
{"formula": "C11H8AgN3O3S", "space_group": "P-1", "property": "spin–orbit splittings at the band edges", "method": {"name": "r²SCAN with spin–orbit coupling", "program": "dft", "known_error": "In our tests on 11 semiconductors with no atom heavier than tellurium, r²SCAN's split-off energies were typically 5% under the measured ones (in Carrier and Wei, arXiv:cond-mat/0403409), while its gaps are usually too narrow, and its spin splittings have had only one test against measurement (Sakano et al., arXiv:1205.3005)."}, "notes": ["The bands, and so the gap, were made self-consistent with spin–orbit coupling, with no atom moved.", "The crystal has an inversion, which with time reversal keeps every level twofold, so no band's spins are split.", "Coordinates of k are in the reciprocal axes of the conventional cell.", "The remaining notes are on the crystal's structure and ground state.", "r²SCAN+rVV10 puts Cu's and Ag's filled d levels too high, so such a compound's gap is typically 0.6 to 1.1 eV too narrow, and can close."], "structure": {"cell": {"a": 7.231, "b": 7.72, "c": 11.355, "alpha": 70.33, "beta": 82.07, "gamma": 71.03}, "sites": [["Ag", "2i", 0.064, 0.3128, 0.4264], ["C", "2i", 0.2158, 0.3586, 0.7769], ["C", "2i", 0.1884, 0.8808, 0.1964], ["C", "2i", 0.2003, 0.8028, 0.1013], ["C", "2i", 0.241, 0.8887, 0.3975], ["C", "2i", 0.261, 0.7693, 0.314], ["C", "2i", 0.2977, 0.0803, 0.6716], ["C", "2i", 0.2884, 0.6047, 0.1276], ["C", "2i", 0.3267, 0.1747, 0.8445], ["C", "2i", 0.3675, 0.0312, 0.7906], ["C", "2i", 0.349, 0.5724, 0.3403], ["C", "2i", 0.3621, 0.4912, 0.2456], ["O", "2i", 0.1049, 0.793, 0.8225], ["O", "2i", 0.2213, 0.2335, 0.1069], ["O", "2i", 0.2959, 0.8196, 0.5061], ["N", "2i", 0.1493, 0.3976, 0.6646], ["N", "2i", 0.1582, 0.0802, 0.3385], ["N", "2i", 0.1913, 0.2576, 0.6116], ["H", "2i", 0.1464, 0.8892, 0.0088], ["H", "2i", 0.1777, 0.4796, 0.813], ["H", "2i", 0.2971, 0.5388, 0.0558], ["H", "2i", 0.3217, 0.9761, 0.6221], ["H", "2i", 0.3738, 0.1506, 0.9365], ["H", "2i", 0.4111, 0.4841, 0.4306], ["H", "2i", 0.4514, 0.8848, 0.8374], ["H", "2i", 0.4327, 0.3381, 0.2638], ["S", "2i", 0.1037, 0.1241, 0.1951]], "relaxed_in": "r²SCAN+rVV10", "starting_structure": "a measured one from the Crystallography Open Database"}, "values": {"r²SCAN_gap_without_the_coupling_eV": 2.57, "r²SCAN_gap_with_the_coupling_eV": 2.55, "valence_top_at": "zone-boundary point k = (0, 0.5, 0)", "conduction_bottom_at": "near k = (0.46, 0.46, 0.42)", "valence_spin_splitting_meV": 0, "valence_spin_splitting_coefficient_α_eV_Å": 0, "conduction_spin_splitting_meV": 0, "conduction_spin_splitting_coefficient_α_eV_Å": 0}, "ground_state": {"method": "r²SCAN+rVV10", "program": "dft", "energy_above_hull_meV_per_atom": 323, "magnetic_order": "none"}, "notes_on_the_results": {"notes": ["Without the coupling, neither edge is a threefold level that lies clear of the other bands, so no split-off energy is given."]}, "run_times": {"this_property": ["r²SCAN single point, 2 runs (54 atoms): 6 s (18 k-points) and 13 s (75 k-points) on 16 vCPUs (AMD EPYC).", "r²SCAN single point with band energies, 3 runs (54 atoms, 18 k-points): from 6 s (bands at 15 k-points) to 34 s (bands at 111 k-points) on 16 vCPUs (AMD EPYC), summing to 56 s.", "r²SCAN+SOC single point with band energies (54 atoms, 18 k-points, with a search for the band edges over many further k-points): 20 s on 16 vCPUs (AMD EPYC).", "Together these used 25 vCPU-minutes."]}}